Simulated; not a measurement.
{"formula": "Ba2CaGa2O6", "space_group": "I4/mmm", "property": "lattice thermal conductivity", "of": {"temperature_K": 300}, "method": {"name": "harmonic phonons by finite displacements in r²SCAN", "program": "Our DFT code for the forces and phonopy 4.13 for the interpolation, with our own scripts for the force constants and sums", "known_error": "In our tests of r²SCAN, 11 of 136 crystals with a measured structure had an imaginary mode, and in 7 crystals whose lowest mode was at 20i to 73i cm⁻¹, VASP's lay within 9 cm⁻¹ of it."}, "notes": ["Wavevectors q are in the reciprocal axes of the conventional cell.", "The remaining notes are on the crystal's structure and ground state.", "The gap in r²SCAN is typically 20 to 30% too narrow, by our tests."], "structure": {"cell": {"a": 3.892, "c": 20.43}, "sites": [["Ba", "4e", 0, 0, 0.1782], ["Ca", "2a", 0, 0, 0], ["Ga", "4e", 0, 0, 0.4062], ["O", "4e", 0, 0, 0.3133], ["O", "8g", 0, 0.5, 0.0748]], "relaxed_in": "r²SCAN", "starting_structure": "a calculated one from the Open Quantum Materials Database"}, "values": {"conductivity_W_per_m_K": null}, "ground_state": {"method": "r²SCAN", "program": "our DFT code", "energy_above_hull_meV_per_atom": 65, "magnetic_order": "none"}, "notes_on_the_results": {"notes": ["No conductivity was calculated, since the Boltzmann equation needs every phonon to be real.", "There are imaginary modes at 1 of the 4 wavevectors that were calculated. The lowest calculated mode is 80i cm⁻¹ at q = (1/2, 1/2, 0). It has 100% of its kinetic energy on O, and moves the atoms mostly perpendicular to c. O moves furthest. So the crystal would distort at 0 K, unless zero-point motion prevents it. Heat can make such a structure stable, which harmonic phonons can't show."]}, "run_times": {"this_property": ["Our DFT code, r²SCAN single point (11 atoms, 200 k-points): 8 s on 4 vCPUs (Intel Xeon).", "Our DFT code, r²SCAN single point, 33 runs: from 5 s (11 atoms, 200 k-points) to 50 s (22 atoms, 100 k-points) on 16 vCPUs, summing to 13 min.", "Our DFT code, r²SCAN DFPT permittivity and Born charges with their ground state (11 atoms, 100 k-points, further k-points of its own for the field's response): 19 s on 16 vCPUs (Intel Xeon).", "phonopy, phonon spectrum and thermal properties from given force constants (11 atoms): 3 s on 4 vCPUs (AMD EPYC).", "phonopy, phonon density of states from given force constants (11 atoms): 4 s on 4 vCPUs (AMD EPYC).", "Together these used 3.7 vCPU-hours."]}}